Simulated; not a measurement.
{"formula": "Ca3Al2N4", "space_group": "C2/c", "property": "Raman spectrum", "method": {"name": "harmonic modes at Γ, from force constants, Born charges and Raman tensors by perturbation theory in r²SCAN, with Placzek's formula for a powder's areas at 532 nm and 300 K, off resonance", "program": "The DFT code, with our own scripts for the modes, their symmetries and their areas", "known_error": "In our tests on 40 insulators, half of 110 measured Raman lines were met within 1.4%, and nine in ten within 7%; the line of largest area was the one that is measured strongest in 8 of 10 crystals (whose spectra we took from memory), and no efficiency was set against a measured one."}, "notes": ["Strongest means of largest area. Widths aren't calculated, and a narrow line may stand taller.", "Only a few kinds of bond are examined in naming a mode's motion, so it may also stretch others.", "The remaining notes are on the crystal's structure and ground state.", "The gap in r²SCAN is typically 20 to 30% too narrow, by our tests."], "caution": "Some of these results are doubtful; see the notes after them.", "structure": {"cell": {"a": 10.553, "b": 8.23, "c": 5.495, "beta": 92.14}, "sites": [["Ca", "4e", 0, 0.1014, 0.25], ["Ca", "8f", 0.1157, 0.362, 0.546], ["Al", "8f", 0.2047, 0.1187, 0.912], ["N", "8f", 0.1221, 0.319, 0.0194], ["N", "8f", 0.1632, 0.0734, 0.5817]], "relaxed_in": "r²SCAN", "starting_structure": "a measured one from the Crystallography Open Database"}, "values": {"lines_allowed_by_symmetry": 27, "strongest_line_cm-1": 244, "strongest_line_percent_of_area": 13, "strongest_line_efficiency_1e-9_per_cm_per_sr": 35, "total_efficiency_1e-9_per_cm_per_sr": 260, "lines": [{"frequency_cm-1": 127, "symmetry": "Ag", "area_percent_of_strongest": 22, "kinetic_energy_and_motion": "Ca 97%"}, {"frequency_cm-1": 144, "symmetry": "Bg", "area_percent_of_strongest": 3, "kinetic_energy_and_motion": "Ca 94%"}, {"frequency_cm-1": 157, "symmetry": "Ag", "area_percent_of_strongest": 38, "kinetic_energy_and_motion": "Ca 72%, Al 17%"}, {"frequency_cm-1": 182, "symmetry": "Bg", "area_percent_of_strongest": 21, "kinetic_energy_and_motion": "Ca 94%"}, {"frequency_cm-1": 217, "symmetry": "Bg", "area_percent_of_strongest": 17, "kinetic_energy_and_motion": "Ca 85%"}, {"frequency_cm-1": 244, "symmetry": "Ag", "area_percent_of_strongest": 100, "kinetic_energy_and_motion": "Ca 40%, Al 33%, N 27%"}, {"frequency_cm-1": 255, "symmetry": "Bg", "area_percent_of_strongest": 4, "kinetic_energy_and_motion": "Ca 82%"}, {"frequency_cm-1": 261, "symmetry": "Ag", "area_percent_of_strongest": 24, "kinetic_energy_and_motion": "Ca 94%"}, {"frequency_cm-1": 271, "symmetry": "Bg", "area_percent_of_strongest": 10, "kinetic_energy_and_motion": "Ca 81%"}, {"frequency_cm-1": 274, "symmetry": "Bg", "area_percent_of_strongest": 15, "kinetic_energy_and_motion": "N 73%, Ca 26%"}, {"frequency_cm-1": 277, "symmetry": "Ag", "area_percent_of_strongest": 31, "kinetic_energy_and_motion": "Ca 41%, N 33%, Al 26%"}, {"frequency_cm-1": 323, "symmetry": "Ag", "area_percent_of_strongest": 62, "kinetic_energy_and_motion": "N 52%, Ca 35%"}, {"frequency_cm-1": 336, "symmetry": "Ag", "area_percent_of_strongest": 35, "kinetic_energy_and_motion": "N 72%, Al 16%"}, {"frequency_cm-1": 354, "symmetry": "Bg", "area_percent_of_strongest": 18, "kinetic_energy_and_motion": "Al 50%, N 41%"}, {"frequency_cm-1": 404, "symmetry": "Bg", "area_percent_of_strongest": 4, "kinetic_energy_and_motion": "N 96%"}, {"frequency_cm-1": 421, "symmetry": "Bg", "area_percent_of_strongest": 8, "kinetic_energy_and_motion": "Al 54%, N 29%, Ca 17%"}, {"frequency_cm-1": 450, "symmetry": "Ag", "area_percent_of_strongest": 51, "kinetic_energy_and_motion": "Al 54%, N 41%"}, {"frequency_cm-1": 460, "symmetry": "Ag", "area_percent_of_strongest": 7, "kinetic_energy_and_motion": "N 62%, Al 37%"}, {"frequency_cm-1": 480, "symmetry": "Bg", "area_percent_of_strongest": 68, "kinetic_energy_and_motion": "N 71%, Al 27%; stretches Al–N"}, {"frequency_cm-1": 487, "symmetry": "Bg", "area_percent_of_strongest": 3, "kinetic_energy_and_motion": "Al 70%, N 26%"}, {"frequency_cm-1": 524, "symmetry": "Ag", "area_percent_of_strongest": 22, "kinetic_energy_and_motion": "N 82%, Al 17%"}, {"frequency_cm-1": 579, "symmetry": "Bg", "area_percent_of_strongest": 20, "kinetic_energy_and_motion": "N 59%, Al 40%; stretches Al–N"}, {"frequency_cm-1": 593, "symmetry": "Ag", "area_percent_of_strongest": 42, "kinetic_energy_and_motion": "N 58%, Al 41%"}, {"frequency_cm-1": 622, "symmetry": "Bg", "area_percent_of_strongest": 20, "kinetic_energy_and_motion": "N 89%; stretches Al–N"}, {"frequency_cm-1": 638, "symmetry": "Ag", "area_percent_of_strongest": 62, "kinetic_energy_and_motion": "N 77%, Al 22%; stretches Al–N"}, {"frequency_cm-1": 695, "symmetry": "Ag", "area_percent_of_strongest": 32, "kinetic_energy_and_motion": "N 80%, Al 20%; stretches Al–N"}, {"frequency_cm-1": 761, "symmetry": "Bg", "area_percent_of_strongest": 18, "kinetic_energy_and_motion": "N 82%, Al 18%; stretches Al–N"}], "optical_modes_by_where_symmetry_allows_them": {"Raman": "13Ag + 14Bg", "infrared": "12Au + 12Bu"}, "mean_electronic_permittivity": 5.05}, "ground_state": {"method": "r²SCAN", "program": "dft", "energy_above_hull_meV_per_atom": 0, "magnetic_order": "none"}, "notes_on_the_results": {"notes": ["The line at 480 cm⁻¹ is 68% as strong as the strongest, so the calculation's error could make them change places.", "In the vibration at 244 cm⁻¹, with the largest move of an atom taken as 0.1 Å, the first-order changes of length include 0.00 to +0.02 Å for Al–N (1.89 to 1.97 Å long, and changing most at 1.90) and −0.07 to +0.08 Å for Ca–N (2.43 to 2.92 Å long, and changing most at 2.92).", "For the three strongest lines, the sites with at least 15% of the kinetic energy are: Ca2 (40%), Al (33%) and N2 (17%) in the Ag line at 244 cm⁻¹; N1 (69%) and Al (27%) in the Bg line at 480 cm⁻¹; N1 (32%), Ca2 (32%) and N2 (20%) in the Ag line at 323 cm⁻¹. An element's sites are numbered in the structure's order.", "With a least direct gap of only 2.96 eV in r²SCAN, the Raman strengths are rough, and in our test a gap of 1.2 eV gave ZnO the wrong strongest line. They grow fast as a gap narrows, so any error in the gap shows in them, and a laser of 2.33 eV that is near the real gap, or above it, gives other strengths, by resonance.", "A separate calculation of its harmonic spectrum, by frozen waves, found no imaginary mode at its own wavevectors."]}, "run_times": {"this_property": ["r²SCAN DFPT Γ-point phonons, permittivity and Born charges with their ground state (18 atoms, 72 k-points, further k-points of its own for the field's response): 33 s on 16 vCPUs (AMD EPYC).", "r²SCAN DFPT Raman tensors and χ⁽²⁾ with their ground state (18 atoms, 80 k-points, further k-points of its own for the field's response): 71 s on 16 vCPUs (AMD EPYC).", "Together these used 28 vCPU-minutes."]}}